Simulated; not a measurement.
{"formula": "CoAl4B2O10", "space_group": "P2_1/c", "property": "refractive index and optical absorption", "method": {"name": "r²SCAN+U by independent particles, moved to HSE06's gap, without excitons, local fields, phonons or spin–orbit coupling", "program": "dft", "known_error": "We have no test on magnets, and in our tests on 54 other crystals with direct gaps over 1.2 eV, it missed the refractive index measured below the gap by 3% on average."}, "notes": ["In a magnet one shift for all transitions is crude, and those within an ion's own shell, which colour many such crystals, are missing.", "The onsets share the error of HSE06's gap. In our tests on 44 magnetic insulators of 3d metals, HSE06 missed the measured gap, mostly an edge of absorption, by 0.7 eV on average, and was usually too wide.", "Coordinates of k are in the reciprocal axes of the conventional cell.", "The remaining notes are on the crystal's structure and ground state.", "The measured crystal that matches it was made under high pressure, and may be only metastable at normal pressure.", "In our tests on oxides, the gap in r²SCAN with a U missed measured ones by 0.5 eV on average, and was about as often too wide as too narrow.", "r²SCAN+U can choose the wrong magnetic order, or give one to a crystal that really has none."], "caution": "The crystal's structure or ground state is in some doubt; see the notes after the results.", "values": {"refractive_index_at_long_wavelengths": 1.74, "electronic_permittivity": 3.01, "refractive_index_at_589_nm": 1.75, "birefringence_at_long_wavelengths": 0.008, "birefringence_at_589_nm": 0.009, "abbe_number": 81, "onset_of_direct_absorption_at_1_per_μm_eV": 5.41, "onset_above_band_gap_eV": 0.58, "onset_of_direct_absorption_at_10_per_μm_eV": 7.02, "direct_absorption_at_589_nm_per_μm": 0, "efficiency_of_an_ideal_solar_cell_0.5_μm_thick_by_direct_absorption_percent": 0.0}, "structure": {"cell": {"a": 7.196, "b": 4.361, "c": 9.524, "beta": 108.32}, "sites": [["Co", "2a", 0, 0, 0], ["Al", "4e", 0.2036, 0.0206, 0.3319], ["Al", "4e", 0.425, 0.0048, 0.1087], ["B", "4e", 0.2093, 0.5706, 0.1492], ["O", "4e", 0.0412, 0.7078, 0.1852], ["O", "4e", 0.2127, 0.6985, 0.0046], ["O", "4e", 0.2192, 0.241, 0.156], ["O", "4e", 0.3799, 0.7424, 0.2575], ["O", "4e", 0.3869, 0.215, 0.9386]], "relaxed_in": "r²SCAN+U (U = 2.3 eV on Co)", "starting_structure": "a measured one from the Crystallography Open Database"}, "ground_state": {"method": "r²SCAN+U", "program": "dft", "energy_above_hull_meV_per_atom": 14, "magnetic_order": "ferromagnetic", "kind_of_order_is_decided_in_this_method": false}, "notes_on_the_results": {"notes": ["Every transition is moved up by 1.07 eV, which makes the least direct gap 4.89 eV, as in HSE06. The band gap in HSE06 is 4.83 eV, and without a phonon or the flip of a spin nothing is absorbed between the two.", "The transition across r²SCAN+U's least direct gap, at a point near k = (0.5, 0.26, 0.01), is forbidden or nearly so: its Kane energy 2|p|²/m is under 0.01 eV. The first transition at that point whose mean Kane energy is 1 eV or more lies 2.96 eV higher.", "Direct absorption that is under 1 per μm, but can still matter in a thick piece, begins at the least direct gap of 4.89 eV.", "The polarisations' onsets lie close together: their spread, from where one reaches 1 per μm to where all do, is 0.02 eV.", "Up to 12 eV, the mean ε₂, smoothed, has a peak of 1.1 at 7.9 eV.", "The remaining notes are on the crystal's structure and ground state.", "The magnetic order is undecided, since the lowest states are too close to rank with confidence.", "The gap depends on the order: in r²SCAN+U and on the same k-points, another state, with opposed spins and no net moment, has a gap that is 0.09 eV wider."]}, "run_times": {"this_property": ["HSE06 single point with band energies (34 atoms, 18 k-points, bands at 4 k-points, spin-polarised): 52 s on 16 vCPUs (AMD EPYC).", "r²SCAN+U single point with independent-particle optics, 2 runs (34 atoms, 150 k-points, spin-polarised): 79 s (1 k-point for the optics, 59 empty bands) and 21 min (85 empty bands) on 16 vCPUs (AMD EPYC).", "Together these used 6.2 vCPU-hours."]}}